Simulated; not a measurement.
{"formula": "C7H6Cu2I2N2", "space_group": "P2_1/c", "property": "relaxed structure and formation energy", "method": {"name": "r²SCAN+rVV10", "program": "dft", "known_error": "On molecular and organic crystals with hydrogen in our tests, none with a Hubbard U, it put 14 formation energies 0.1 eV per atom below their measured enthalpies, and made volumes 5% too small, on average. Its competing phases and elements may have used any of our builds. Put on one zero, their energies agreed within 0.13 meV per atom in nine of ten, but about one magnetic run in fifty ended in another state."}, "notes": ["The values with spin–orbit coupling rest on a further run, with no atom moved. All the others leave it out.", "The hull is built from a list of measured and predicted phases of these elements, in the same method. Most of those were relaxed by a learned potential and then loosely by DFT, which in a few left the potential's cell as it was.", "In our tests the cohesive energies of 22 transition metals missed by 0.4 eV per atom on average, and a compound carries its elements' errors in proportion.", "The formation energy leaves out zero-point energy, which matters with so much hydrogen, and in our tests those of compounds rich in N–H bonds lay 0.06 to 0.19 eV per atom below their measured enthalpies.", "An organic compound can lie far above the hull and still keep, since its bonds change only over high barriers.", "The groups are judged by their atoms' distances, and leave out bonds to metals.", "A label such as Cu1 counts that element's sites, in the structure's order.", "The formation energy is relative to fcc Cu, graphite, N₂ molecules, H₂ molecules and solid I₂.", "Our list of phases has no other structure of this formula, so none was compared.", "r²SCAN binds monovalent Cu in halides too weakly against divalent Cu and the metal, by 0.3 to 0.5 eV for each Cu atom in our tests against measurement. So it makes the real CuCl, CuBr and CuI unstable, and halides with less Cu too stable.", "r²SCAN+rVV10 puts Cu's and Ag's filled d levels too high, so such a compound's gap is typically 0.6 to 1.1 eV too narrow, and can close."], "values": {"formation_energy_eV_per_atom": -0.07, "energy_above_hull_meV_per_atom": 178, "cohesive_energy_eV_per_atom": 4.74, "band_gap_eV": 2.59, "gap_is_direct": true, "least_direct_gap_eV": 2.59, "density_g_per_cm3": 3.33, "volume_Å3_per_atom": 13.09, "magnetic_order": "none", "formation_energy_with_spin_orbit_eV_per_atom": -0.067, "band_gap_with_spin_orbit_eV": 2.53, "least_direct_gap_with_spin_orbit_eV": 2.53, "covalent_groups_of_non_metals_per_formula_unit": {"C7H6N2": 1}, "dimensions_of_bonding": 1, "is_polar": false, "nearest_neighbours_Å": {"N–H": 1.01, "C–H": 1.08, "C–N": 1.32, "Cu–N": 1.98, "Cu–I": 2.55}, "neighbours": {"Cu1": "4 I at 2.55 to 2.77 Å and 2 Cu at 2.62 and 2.64 Å [CuI₄ tetrahedron, angles 100 to 125°]", "Cu2": "1 N at 1.98 Å, 3 I (1 at 2.61, 1 at 2.67 and 1 at 2.74 Å) and 2 Cu at 2.62 and 2.64 Å [CuNI₃ tetrahedron, angles 98 to 120°]", "C1": "1 H at 1.08 Å and 2 N at 1.32 and 1.35 Å (N–C–N 112°)", "C2 and C3": "1 N at 1.38 to 1.39 Å and 2 C at 1.39 to 1.41 Å", "C4, C5, C6 and C7": "1 H at 1.08 Å and 2 C at 1.39 to 1.40 Å (C–C–C 116 to 122°)", "N1": "2 C at 1.32 and 1.39 Å (106° apart) and 1 Cu at 1.98 Å", "N2": "1 H at 1.01 Å and 2 C at 1.35 and 1.38 Å (C–N–C 108°)", "H1, H3, H4, H5 and H6": "1 C at 1.08 Å", "H2": "1 N at 1.01 Å, facing 1 I at 2.82 Å (N–H···I 151°)", "I1": "4 Cu at 2.63 to 2.77 Å", "I2": "3 Cu (1 at 2.55, 1 at 2.61 and 1 at 2.74 Å)"}, "shortest_distances_of_other_pairs_Å": {"Cu–C": 2.96}, "lowest_mixture_of_other_formulas": [{"formula": "NH4I", "space_group": "P4/nmm", "share_of_atoms": 0.474, "formation_energy_eV_per_atom": -0.499, "structure_is_from": "the Materials Project"}, {"formula": "C", "share_of_atoms": 0.368}, {"formula": "Cu", "share_of_atoms": 0.084}, {"formula": "Cu4I5", "space_group": "I-4", "share_of_atoms": 0.047, "formation_energy_eV_per_atom": -0.215, "structure_is_from": "OQMD"}, {"formula": "N2", "space_group": "P4_2/mnm", "share_of_atoms": 0.026, "formation_energy_eV_per_atom": -0.047, "structure_is_from": "the Materials Project"}], "energy_above_that_mixture_meV_per_atom": 178}, "structure": {"cell": {"a": 15.566, "b": 4.035, "c": 16.9, "beta": 110.39}, "sites": [["Cu", "4e", 0.0795, 0.0977, 0.2345], ["Cu", "4e", 0.1761, 0.5946, 0.2113], ["C", "4e", 0.1758, 0.6303, 0.549], ["C", "4e", 0.3082, 0.6538, 0.1159], ["C", "4e", 0.3138, 0.6965, 0.5426], ["C", "4e", 0.3842, 0.4962, 0.173], ["C", "4e", 0.3937, 0.699, 0.5236], ["C", "4e", 0.4644, 0.4971, 0.1549], ["C", "4e", 0.469, 0.6467, 0.0816], ["N", "4e", 0.2204, 0.6988, 0.1176], ["N", "4e", 0.2281, 0.5633, 0.5018], ["H", "4e", 0.1056, 0.5486, 0.5315], ["H", "4e", 0.2086, 0.0657, 0.9469], ["H", "4e", 0.3803, 0.1214, 0.7293], ["H", "4e", 0.3972, 0.5847, 0.4668], ["H", "4e", 0.467, 0.1382, 0.4302], ["H", "4e", 0.4751, 0.6225, 0.8019], ["I", "4e", 0.006, 0.1003, 0.3618], ["I", "4e", 0.2515, 0.1169, 0.3167]], "relaxed_in": "r²SCAN+rVV10", "before_relaxation": {"source": "a measured one from the Crystallography Open Database", "space_group": "P2_1/c", "cell": {"a": 15.881, "b": 4.148, "c": 17.267, "beta": 111.93}, "sites": [["Cu", "4e", 0.0683, 0.1114, 0.2389], ["Cu", "4e", 0.1859, 0.6115, 0.2091], ["C", "4e", 0.1786, 0.6284, 0.5476], ["C", "4e", 0.3105, 0.6641, 0.113], ["C", "4e", 0.3141, 0.6946, 0.5413], ["C", "4e", 0.3859, 0.509, 0.1696], ["C", "4e", 0.3916, 0.6957, 0.5234], ["C", "4e", 0.4635, 0.5129, 0.152], ["C", "4e", 0.4659, 0.6582, 0.08], ["N", "4e", 0.224, 0.7084, 0.1146], ["N", "4e", 0.2282, 0.5655, 0.5007], ["H", "4e", 0.1187, 0.5625, 0.5336], ["H", "4e", 0.2098, 0.0364, 0.9539], ["H", "4e", 0.384, 0.0922, 0.717], ["H", "4e", 0.3931, 0.6014, 0.4751], ["H", "4e", 0.4803, 0.1552, 0.4296], ["H", "4e", 0.4842, 0.584, 0.8109], ["I", "4e", 0.002, 0.1173, 0.3629], ["I", "4e", 0.2431, 0.1363, 0.3126]]}}, "measured": ["Measured at an unlisted temperature: a = 15.881 Å, b = 4.148 Å, c = 17.267 Å and β = 111.93° (Wu et al., CrystEngComm, 2005; COD 7238094). The relaxed volume is 5.7% smaller. In the measured cell, the relaxed fractional coordinates put every atom within 0.27 Å of its measured place."], "notes_on_the_results": {"notes": ["DFT reaches this structure both by itself and after a learned potential has taken the relaxation's first steps. No distortion of lower symmetry was looked for, except any that an order of spins or orbitals brings, so the crystal may be unstable against one.", "Its volume ends 6% smaller than in the measured structure from which it began. The calculation leaves out thermal and zero-point expansion.", "Through its 4 I, Cu1 shares edges with 4 Cu, and corners with 3 Cu (Cu–I–Cu 100 to 107°). Through its 1 N and 3 I, Cu2 shares edges with 2 Cu, and corners with 3 Cu (Cu–I–Cu 98 to 107°). That count leaves out C.", "The strongest bonds, judged by their lengths, form chains, and the shortest contact between those is H–H at 2.30 Å. Between atoms other than H it is C–C at 3.43 Å.", "No moments survive from a start with parallel spins.", "The band gap is direct, at the zone-boundary point k = (0.5, 0, 0). The valence bands are as high at Γ, to within 0.01 eV. Here k is in the reciprocal axes of the conventional cell."]}, "run_times": {"relaxation_and_ground_state": ["The learned potential PET-MAD, first guess at the structure, which DFT may not use (76 atoms): 35 s on 4 vCPUs (AMD EPYC).", "r²SCAN+rVV10 single point, 3 runs (76 atoms): from 12 s (15 k-points) to 38 s (12 k-points, spin-polarised) on 16 vCPUs (Intel Xeon), summing to 80 s.", "r²SCAN+rVV10 relaxation, 4 runs (76 atoms): from 22 s (15 k-points, 5 steps) to 52 s (40 k-points, 2 steps) on 16 vCPUs (Intel Xeon), summing to 2.9 min.", "r²SCAN+rVV10 single point with band energies, 2 runs (76 atoms, 12 k-points): 28 s (bands at 23 k-points) and 32 s (bands at 42 k-points) on 16 vCPUs.", "r²SCAN+rVV10+SOC single point with band energies (76 atoms, 15 k-points, bands at 11 k-points): 93 s on 16 vCPUs (Intel Xeon).", "Together these used 1.8 vCPU-hours."]}}